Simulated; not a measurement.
{"formula": "Sr2MgRhO6", "space_group": "I4/m", "property": "effective masses", "method": {"name": "r²SCAN without spin–orbit coupling or phonons, as the bare bands' conductivity masses, averaged over each edge's carriers at 300 K", "program": "The DFT code and BoltzTraP2 26.3.1", "known_error": "We have no test on magnets or on bands as narrow as its holes', whose masses depend strongly on the functional, and whose real carriers often hop as small polarons."}, "notes": ["A carrier's mass is the harmonic mean over directions.", "The distance to the next band is the least at one k-point, among the states within 0.1 eV of the edge.", "The moments are held in their order, which a real crystal may have lost at 300 K. Another order, even of nearly the same energy, can halve or double a heavy mass.", "The remaining notes are on the crystal's structure and ground state.", "r²SCAN can choose the wrong magnetic order, or give one to a crystal that really has none."], "caution": "Some of these results are doubtful; see the notes after them.", "structure": {"cell": {"a": 5.534, "c": 7.922}, "sites": [["Sr", "4d", 0, 0.5, 0.25], ["Mg", "2a", 0, 0, 0], ["Rh", "2b", 0, 0, 0.5], ["O", "4e", 0, 0, 0.2576], ["O", "8h", 0.2241, 0.2914, 0]], "relaxed_in": "r²SCAN", "starting_structure": "a calculated one from the Alexandria database"}, "values": {"electron_mass_mₑ": 0.74, "electron_masses_by_direction_mₑ": {"in the ab plane": 0.5, "along c": 22}, "electron_density_of_states_mass_mₑ": 1.2, "effective_density_of_conduction_states_at_300_K_per_cm3": 3.4e+19, "distance_to_the_next_conduction_band_of_its_spin_eV": 0.51, "hole_mass_mₑ": 4.1, "hole_masses_by_direction_mₑ": {"in the ab plane": 3.0, "along c": 13}, "hole_density_of_states_mass_mₑ": 7.2, "effective_density_of_valence_states_at_300_K_per_cm3": 4.8e+20, "distance_to_the_next_valence_band_of_its_spin_eV": 0.0}, "ground_state": {"method": "r²SCAN", "program": "dft", "energy_above_hull_meV_per_atom": 0, "magnetic_order": "antiferromagnetic"}, "notes_on_the_results": {"notes": ["The gap of these bands, 0.29 eV, is well under HSE06's, 1.01, but HSE06 can overstate the gaps of such compounds, so either may be the nearer.", "The real crystal may be a metal, without these band edges.", "The magnetic cell is twice as large as the crystal's primitive cell. That folds the bands, so the next band can be the same one, brought from another wavevector.", "The remaining notes are on the crystal's structure and ground state.", "Without a U, the gap in r²SCAN of a compound with moments on an open d shell can be several times too narrow.", "The ground state leaves out spin–orbit coupling, which is strong on Rh, and can change or remove the moments, and with them the order and any gap."]}, "run_times": {"this_property": ["r²SCAN single point with band energies, 6 runs (20 atoms, 150 k-points, spin-polarised): from 8 s (bands at 40 k-points) to 46 s (bands at 320 k-points) on 16 vCPUs (AMD EPYC), summing to 2.4 min.", "BoltzTraP2, band interpolation and Boltzmann transport (20 atoms, 16 bands, 589 irreducible k-points): 19 s on 4 vCPUs (Intel Xeon).", "Together these used 39 vCPU-minutes."]}}